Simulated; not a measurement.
{"formula": "Y2Ni4Ga3Al", "space_group": "P-4m2", "property": "orbital make-up of the electronic states", "method": {"name": "r²SCAN, with Löwdin's projections of the states", "program": "our DFT code", "known_error": "In our tests on 61 crystals, our DFT code and VASP agreed within 0.05 eV on a centre and 1 point on a share nine times in ten, but another choice of orbitals often changes a share by 10 to 60% of itself, and typically moves a centre by 0.1 eV, or by 0.3 for an early metal's d and 0.7 for a metal's p."}, "notes": ["Our DFT code projects the states on free atoms' orbitals, made orthogonal by Löwdin's method, and our own script averages over energy, so counts and shares are approximate.", "A shell's centre is the mean energy of the middle 80% of its filled states, over all its element's atoms, and its marks are the means around their 10% and 90% points. Its count includes its share of the bonds, so a formally empty shell has one too.", "Energies are from the Fermi level, and states are counted down to −12 eV, or −17 for Y 4d, Ga 4s, Ga 4p and Al 3p. A shell may have gaps between its marks, so its centre is a mean and needn't be a level. Weight in a distant band can pull a mark far out, and the centre too.", "Densities of states are of both spins, and are converged to about 5%, except beside narrow peaks and in dips. Those at the Fermi level are averaged over about 0.1 eV, so beside a steep edge they take in its tail.", "The rest of the states lies in shells that aren't named, such as most elements' outer s, or in no orbital, as between the atoms. Most metals' empty p shells aren't projected on, so their neighbours' counts and shares take in part of that weight.", "The d shell of Y is wide enough to take in part of the neighbours' states, so its weight in the filled states and at the Fermi level can be too high."], "caution": "The crystal's structure or ground state is in some doubt; see the notes after the results.", "structure": {"cell": {"a": 4.011, "c": 9.963}, "sites": [["Y", "2g", 0, 0.5, 0.2473], ["Ni", "1a", 0, 0, 0], ["Ni", "1b", 0.5, 0.5, 0], ["Ni", "2g", 0, 0.5, 0.6355], ["Ga", "1c", 0.5, 0.5, 0.5], ["Ga", "2g", 0, 0.5, 0.8725], ["Al", "1d", 0, 0, 0.5]], "relaxed_in": "r²SCAN", "starting_structure": "a calculated one from the Alexandria database"}, "values": {"filled_shells": {"Y 4d": {"electrons_per_atom": 2.0, "centre_eV": -2.53, "lower_mark_eV": -6.7, "upper_mark_eV": -0.3}, "Ni 3d": {"electrons_per_atom": 8.9, "centre_eV": -2.0, "lower_mark_eV": -3.2, "upper_mark_eV": -1.1}, "Ga 4s": {"electrons_per_atom": 1.2, "centre_eV": -6.92, "lower_mark_eV": -8.8, "upper_mark_eV": -2.9}, "Ga 4p": {"electrons_per_atom": 2.5, "centre_eV": -2.88, "lower_mark_eV": -5.8, "upper_mark_eV": -0.5}, "Al 3p": {"electrons_per_atom": 2.3, "centre_eV": -3.3, "lower_mark_eV": -7.8, "upper_mark_eV": -0.4}}, "states_at_the_fermi_level_per_eV_per_atom": 0.71, "mean_states_per_eV_per_atom_in_ranges_from_the_fermi_level": {"−1.5 to 0 eV": 0.75, "−0.3 to 0 eV": 0.67, "0 to 0.3 eV": 0.67, "0 to 1.5 eV": 0.48}, "shares_at_the_fermi_level_percent": {"Ni 3d": 34, "Y 4d": 25, "Ga 4p": 23, "Al 3p": 9, "Ga 4s": 2, "the rest": 7}, "states_at_the_fermi_level_per_eV_per_atom_of_its_element": {"Y 4d": 0.87, "Ni 3d": 0.6, "Ga 4s": 0.054, "Ga 4p": 0.55, "Al 3p": 0.63}}, "ground_state": {"method": "r²SCAN", "program": "our DFT code", "energy_above_hull_meV_per_atom": 37, "magnetic_order": "antiferromagnetic", "kind_of_order_is_decided_in_this_method": false}, "notes_on_the_results": {"notes": ["Within 1.5 eV of the Fermi level the density of states, per eV and atom and averaged over about 0.1 eV, is highest (2.08) at the lower end of that range. Within 1.5 eV of the Fermi level it is lowest (0.31) at +1.15 eV.", "The remaining notes are on the crystal's structure and ground state.", "The magnetic order is undecided, since the lowest states are too close to rank with confidence. DFT often gives a metal weak moments that the real one lacks, so this one's may not be real."]}, "run_times": {"this_property": ["Our DFT code, r²SCAN single point with density of states (20 atoms, 243 k-points, 1,024-point k-mesh for the density of states, spin-polarised): 2.1 min on 16 vCPUs (AMD EPYC)."]}}